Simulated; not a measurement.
{"formula": "Y4Te2SeS4", "space_group": "C2/m", "property": "Seebeck coefficient against doping and temperature", "of": {"carriers": "electrons"}, "method": {"name": "Boltzmann equation at a constant relaxation time, on HSE06's bands with spin–orbit coupling, as our own script fitted them to its levels and r²SCAN's", "program": "The DFT code and BoltzTraP2 26.3.1", "known_error": "In our only tests with gaps over 1 eV in r²SCAN, on three oxides and TiCoSb, whose gaps reach 2.2 eV, it fell short of all 14 measured coefficients, typically by a third."}, "notes": ["BoltzTraP2 interpolated the bands from 498 k-points that symmetry leaves distinct, and misses further points near the edges by about 1 meV.", "Each mass is that of one parabolic band with as many electrons and the same conductivity or Seebeck coefficient.", "While one sign of carrier conducts, the coefficient depends on how the relaxation time changes with energy, and not on its length. The second set of values has scattering in proportion to the density of states, which in doped crystals missed measurements by more, nearly always falling short, and sometimes had the wrong sign.", "The highest power factor is sought among the dopings of 10¹⁷ to 10²¹ per cm³ that give the coefficient the carriers' own sign, and leave the Fermi level within 0.5 eV of the gap.", "Doping only moves the Fermi level in the static crystal's bands, which is crude at 10²¹ per cm³. Phonon drag and polarons are left out, and whether the crystal can be so doped or so heated isn't calculated.", "The remaining notes are on the crystal's structure and ground state.", "The gap in r²SCAN+rVV10 is typically 20 to 30% too narrow, by our tests."], "caution": "Some of these results are doubtful; see the notes after them.", "values": {"net_doping_per_cm3": [1e+18, 1e+19, 1e+20, 1e+21], "seebeck_coefficient_microvolt_per_K": {"300 K": [-579, -386, -219, -72], "600 K": [-691, -493, -298, -109], "900 K": [-725, -527, -329, -129]}, "seebeck_coefficient_with_scattering_by_density_of_states_microvolt_per_K": {"300 K": [-440, -248, -97, -81], "600 K": [-605, -409, -230, -116], "900 K": [-688, -490, -300, -135]}, "seebeck_coefficient_by_axis_microvolt_per_K": {"best conducting": {"300 K": [-586, -393, -226, -75], "600 K": [-697, -498, -303, -110], "900 K": [-728, -529, -331, -128]}, "second": {"300 K": [-526, -332, -161, -12], "600 K": [-623, -425, -231, -110], "900 K": [-726, -528, -334, -176]}, "third": {"300 K": [-545, -351, -179, -29], "600 K": [-653, -455, -262, -53], "900 K": [-669, -470, -274, -91]}}, "conductivity_over_relaxation_time_1e18_per_ohm_m_s": {"300 K": [0.052, 0.51, 4.9, 43], "600 K": [0.045, 0.45, 4.4, 40], "900 K": [0.041, 0.41, 4.1, 38]}, "conductivity_over_relaxation_time_by_axis_1e18_per_ohm_m_s": {"best conducting": {"300 K": [0.13, 1.3, 13, 120], "600 K": [0.12, 1.2, 12, 110], "900 K": [0.11, 1.1, 11, 110]}, "second": {"300 K": [0.012, 0.12, 0.99, 3.6], "600 K": [0.0064, 0.064, 0.58, 3.5], "900 K": [0.0046, 0.046, 0.45, 3.9]}, "third": {"300 K": [0.009, 0.088, 0.78, 3.6], "600 K": [0.0056, 0.055, 0.52, 3.0], "900 K": [0.0044, 0.043, 0.41, 2.6]}}, "fermi_level_above_the_conduction_band_bottom_eV": {"300 K": [-0.09, -0.03, 0.04, 0.16], "600 K": [-0.26, -0.15, -0.02, 0.15], "900 K": [-0.46, -0.28, -0.1, 0.13]}, "conductivity_mass_in_electron_masses": {"300 K": [0.54, 0.55, 0.57, 0.66], "600 K": [0.63, 0.63, 0.64, 0.7], "900 K": [0.68, 0.68, 0.69, 0.75]}, "seebeck_mass_in_electron_masses": {"300 K": [1.9, 2.0, 2.4, 2.5], "600 K": [2.3, 2.3, 2.3, 2.0], "900 K": [2.0, 2.0, 2.0, 1.7]}, "highest_power_factor_over_relaxation_time_1e10_W_per_m_K2_s": {"300 K": 33, "600 K": 59, "900 K": 72}, "doping_at_that_power_factor_per_cm3": {"300 K": 4e+20, "600 K": 5e+20, "900 K": 5e+20}, "seebeck_coefficient_at_that_power_factor_microvolt_per_K": {"300 K": -136, "600 K": -173, "900 K": -184}, "gap_of_these_bands_eV": 2.1}, "structure": {"cell": {"a": 6.665, "b": 13.548, "c": 6.665, "beta": 104.45}, "sites": [["Y", "8j", 0.2492, 0.3429, 0.7493], ["Te", "4i", 0.3673, 0, 0.6321], ["Se", "2a", 0, 0, 0], ["S", "4g", 0, 0.2868, 0], ["S", "4h", 0, 0.2128, 0.5]], "relaxed_in": "r²SCAN+rVV10", "starting_structure": "a calculated one, made by putting other elements into a structure from the Materials Project or the Crystallography Open Database and relaxing it with the learned potential PET-OMat"}, "ground_state": {"method": "r²SCAN+rVV10", "program": "dft", "energy_above_hull_meV_per_atom": 11, "magnetic_order": "none"}, "notes_on_the_results": {"notes": ["The bands are r²SCAN's, corrected by a fit to HSE06's own levels at 38 k-points. Near the edges the fit misses a point that is left out of it by about 3 meV, on average.", "The bands have a gap of 2.10 eV, against a gap of 1.61 eV in r²SCAN with spin–orbit coupling.", "Within 0.3 eV of their bottom, the conduction bands have minima at the zone-boundary point k = (0, 0, 0.5) (one valley) and at a point near k = (0.27, 1, −0.23) (2 valleys, 0.05 eV higher). Here k is in the reciprocal axes of the conventional cell. Valleys with a barrier of under 15 meV between them count as one.", "The values without an axis are for grains of all orientations side by side. In so low a symmetry the axes are the conductivity's principal ones, which are found anew at each doping and temperature. It can conduct under 5% as well along the second and along the third as it does at best, so the coefficient there is of little use."]}, "run_times": {"this_property": ["r²SCAN single point, 2 runs (11 atoms): 9 s (36 k-points) and 19 s (135 k-points) on 4 vCPUs (AMD EPYC).", "r²SCAN single point with band energies, 2 runs (11 atoms, 36 k-points): 7 s (bands at 67 k-points) and 12 s (bands at 92 k-points) on 16 vCPUs (AMD EPYC).", "r²SCAN single point with band energies (11 atoms, 36 k-points, bands at 45 k-points): 26 s on 4 vCPUs (AMD EPYC).", "r²SCAN+SOC single point with band energies, 8 runs (11 atoms, 36 k-points): from 9 s (bands at 8 k-points) to 37 s (bands at 115 k-points) on 16 vCPUs, summing to 3.5 min.", "Gaussian-process model of a hybrid's correction to the bands, 3 runs: 2 s each on 4 vCPUs, summing to 6 s.", "HSE06+SOC single point with band energies, 2 runs (11 atoms, 18 k-points, light settings): 76 s (bands at 12 k-points) and 97 s (bands at 18 k-points) on 16 vCPUs (AMD EPYC).", "BoltzTraP2, band interpolation and Boltzmann transport (11 atoms, 8 bands, 498 irreducible k-points): 6 s on 4 vCPUs (AMD EPYC).", "BoltzTraP2, band interpolation and search for valleys (11 atoms, 8 bands, 498 irreducible k-points): 4 s on 4 vCPUs (Intel Xeon).", "Together these used 1.9 vCPU-hours."]}}